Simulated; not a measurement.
{"formula": "RuVSe4", "space_group": "P1", "property": "Mössbauer parameters", "of": {"nucleus": "99Ru"}, "method": {"name": "r²SCAN+rVV10", "program": "dft", "known_error": "In our tests its isomer shifts missed 11 measured ones by 0.06 mm/s on average, of a range of 1.9."}, "notes": ["The parameters are for atoms at rest. Velocities are for the γ ray of 89.4 keV. The coupling is eQVzz, for the excited level's tabulated quadrupole moment Q of +231 mb (Stone, IAEA, INDC(NDS)-0833, 2021). A site's number counts its element's sites in the structure's order.", "The isomer shift is against Ru metal, from the density at the nucleus by a straight line that is fitted to the measured shifts of 11 sites. Four of those are complex ions, which we calculated in salts of our own choice. We haven't compared this nucleus's calculated couplings with measured ones."], "caution": "The crystal's structure or ground state is in some doubt; see the notes after the results.", "values": {"sites": {"Ru1": {"isomer_shift_mm_per_s": -0.41, "quadrupole_coupling_mm_per_s": -0.53, "Vzz_1e21_V_per_m2": -6.89, "asymmetry": 0.45, "Vzz_axis": "towards a neighbouring Se"}, "Ru2": {"isomer_shift_mm_per_s": -0.41, "quadrupole_coupling_mm_per_s": -0.56, "Vzz_1e21_V_per_m2": -7.18, "asymmetry": 0.43, "Vzz_axis": "towards a neighbouring Se"}}, "mean_isomer_shift_mm_per_s": -0.41}, "structure": {"cell": {"a": 5.867, "b": 6.633, "c": 6.88, "alpha": 104.23, "beta": 110.77, "gamma": 90.05}, "sites": [["Ru", "1a", 0, 0, 0], ["Ru", "1a", 0.0008, 0.5652, 0.0039], ["V", "1a", 0.4036, 0.2864, 0.0184], ["V", "1a", 0.4043, 0.7865, 0.018], ["Se", "1a", 0.0108, 0.2194, 0.7494], ["Se", "1a", 0.023, 0.7068, 0.7169], ["Se", "1a", 0.4109, 0.1045, 0.2868], ["Se", "1a", 0.4131, 0.606, 0.2882], ["Se", "1a", 0.5398, 0.9761, 0.7996], ["Se", "1a", 0.5416, 0.4862, 0.8012], ["Se", "1a", 0.8735, 0.8453, 0.2394], ["Se", "1a", 0.8816, 0.3324, 0.2032]], "relaxed_in": "r²SCAN+rVV10", "starting_structure": "a calculated one from the Alexandria database"}, "ground_state": {"method": "r²SCAN+rVV10", "program": "dft", "energy_above_hull_meV_per_atom": 46, "magnetic_order": "none"}, "notes_on_the_results": {"notes": ["By Löwdin's projections, Ru1's d orbitals hold 7.20 electrons, and dxy + dx²−y² − (dxz + dyz)/2 − dz² is −0.18, with z along the axis of Vzz; Ru2's d orbitals hold 7.20 electrons, and dxy + dx²−y² − (dxz + dyz)/2 − dz² is −0.19, with z along the axis of Vzz. These counts move charge from anions to cations, so they compare only between sites with like neighbours, and to about 0.03 electron. A positive imbalance makes Vzz more positive, but uneven p orbitals, which aren't counted, often outweigh it.", "The remaining notes are on the crystal's structure and ground state.", "The crystal's relaxation began in space group Cm with 6 atoms in the primitive cell, and didn't keep that symmetry."]}, "run_times": {"this_property": ["r²SCAN+rVV10 single point with electric field gradients (12 atoms, 810 k-points): 3.9 min on 16 vCPUs (Intel Xeon).", "r²SCAN+rVV10 single point with electric field gradients (12 atoms, 392 k-points): 9.2 min on 4 vCPUs (Intel Xeon).", "r²SCAN+rVV10 single point (12 atoms, 392 k-points): 10 min on 4 vCPUs (Intel Xeon).", "Together these used 2.3 vCPU-hours."]}}